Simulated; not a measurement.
{"formula": "ZrCuGeAs", "space_group": "P4/nmm", "property": "electron–phonon coupling and superconductivity", "method": {"name": "Harmonic phonons and their coupling to the electrons by linear response in r²SCAN, without spin–orbit coupling, and then the isotropic Eliashberg equations, with an assumed μ* of 0.13, the conventional value (arXiv:cond-mat/9604124), which we take at the phonons' root mean square energy", "program": "dft", "known_error": "In our tests on 39 superconductors it gave 0.3 to 5.5 times the measured transition temperature, and typically 1.3 times, on 20 its λ was typically 1.5 times the value inferred from experiment, and a few metals that hardly superconduct, or don't, got transitions of up to 12 K."}, "notes": ["The mesh of phonons stands for a supercell 11 Å wide. The electrons' smearing of 0.4 eV, with which the phonons were calculated, can hide a weak charge-density wave. For the sums over the Fermi surface, the phonons and their coupling were interpolated onto a much denser mesh.", "A transition temperature of zero means that none was found down to 0.1 K."], "caution": "Some of these results are doubtful; see the notes after them.", "values": {"electron_phonon_coupling_lambda": 0.15, "lambda_by_the_element_that_moves": {"Zr": 0.04, "Cu": 0.02, "Ge": 0.04, "As": 0.04}, "three_lowest_branches_share_of_lambda_percent": 8, "most_strongly_coupled_share_of_the_zone_that_gives_half_of_lambda_percent": 37, "superconducting_temperature_K": 0.0, "superconducting_temperature_at_other_mu_star_K": {"0.10": 0, "0.16": 0}, "superconducting_temperature_anisotropic_K": 0.0, "sommerfeld_coefficient_with_phonon_enhancement_mJ_per_K2_per_mol_of_formula_units": 1.3, "states_of_both_spins_at_fermi_level_per_eV_per_atom": 0.12, "plasma_energy_eV": 3.1, "root_mean_square_fermi_speed_1e6_m_per_s": 0.7, "coupling_weighted_logarithmic_mean_phonon_energy_meV": 21, "coupling_weighted_root_mean_square_phonon_energy_meV": 23, "lambda_times_mean_square_phonon_energy_meV2": 76, "phonon_energy_below_which_half_of_lambda_lies_meV": 24, "highest_phonon_energy_meV": 30}, "structure": {"origin_choice": 2, "cell": {"a": 3.711, "c": 9.67}, "sites": [["Zr", "2c", 0.25, 0.25, 0.2733], ["Cu", "2a", 0.75, 0.25, 0], ["Ge", "2b", 0.75, 0.25, 0.5], ["As", "2c", 0.25, 0.25, 0.8263]], "relaxed_in": "r²SCAN", "starting_structure": "a calculated one from the Materials Project"}, "ground_state": {"method": "r²SCAN", "program": "dft", "energy_above_hull_meV_per_atom": 2, "magnetic_order": "none"}, "notes_on_the_results": {"notes": ["The density of states is averaged over much less than 0.1 eV, and a mean over that range differs from it.", "With an eighth of the points on the mesh for the Fermi surface, λ comes out within 1%. The full mesh's density of states is within 3% of the converged one. The phonons' own mesh wasn't refined. At q = (0.5, 0, 0), q = (0.5, 0, 0.5), q = (0.5, 0.5, 0) and q = (0.5, 0.5, 0.5) in the reciprocal axes of the cell that is given, where a distortion would double the primitive cell, the phonons are merely interpolated, so an instability there could be missed."]}, "run_times": {"this_property": ["r²SCAN single point, 2 runs (8 atoms): 7 s (72 k-points) and 17 s (845 k-points) on 4 vCPUs (AMD EPYC).", "r²SCAN relaxation (8 atoms, 294 k-points, 3 steps): 14 s on 4 vCPUs (AMD EPYC).", "r²SCAN DFPT electron–phonon coupling with its ground state, Boltzmann resistivity and Eliashberg equations (8 atoms, 486 k-points, 18-point q-mesh, 9,216-point fine k- and q-mesh): 17 min on 60 vCPUs (Intel Xeon).", "Together these used 17 vCPU-hours."]}}